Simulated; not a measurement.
{"formula": "YMnPdSi2", "space_group": "I-4m2", "property": "Bader charges", "method": {"name": "r²SCAN, with Bader's analysis of the density", "program": "our DFT code", "known_error": "In our tests on over 100 crystals, our DFT code's and VASP's mean charges of an element differed by 0.01 e in the median, and by about 0.3 e at most, in perchlorates, where our DFT code's match a calculation with all the electrons."}, "notes": ["A Bader charge is not an oxidation state: in a salt it's usually smaller, and in an alloy it also counts how the atoms share the space.", "Our own script averages the atoms' charges, and gives any maximum of the density on a bond between two like atoms of a non-metal or metalloid to those atoms.", "Electrons between the atoms, as in an electride, count as an atom's unless the density has a maximum there.", "The remaining notes are on the crystal's structure and ground state.", "r²SCAN can give a metal moments that are too large, or that the real one lacks, and can choose the wrong order."], "caution": "The crystal's structure or ground state is in some doubt; see the notes after the results.", "values": {"mean_charges_e": {"Y": 1.72, "Mn": 0.53, "Pd": -1.0, "Si": -0.62}, "mean_basin_volumes_Å3": {"Y": 15.2, "Mn": 12.8, "Pd": 20.0, "Si": 18.4}}, "structure": {"cell": {"a": 4.039, "c": 10.401}, "sites": [["Y", "2a", 0, 0, 0], ["Mn", "2c", 0, 0.5, 0.25], ["Pd", "2d", 0, 0.5, 0.75], ["Si", "4e", 0, 0, 0.3873]], "relaxed_in": "r²SCAN", "starting_structure": "a calculated one from the Open Quantum Materials Database"}, "ground_state": {"method": "r²SCAN", "program": "our DFT code", "energy_above_hull_meV_per_atom": 0, "magnetic_order": "antiferromagnetic"}, "notes_on_the_results": {"notes": ["The remaining notes are on the crystal's structure and ground state.", "In its magnetic order, a distortion strains the crystal by up to 0.5%, which is averaged out in the structure that is given."]}, "run_times": {"this_property": ["Our DFT code, r²SCAN single point with Bader charges (20 atoms, 288 k-points, spin-polarised): 68 s on 16 vCPUs (AMD EPYC)."]}}